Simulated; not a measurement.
{"formula": "MnNi8", "space_group": "I4/mmm", "property": "Bader charges", "method": {"name": "r²SCAN, with Bader's analysis of the density", "program": "our DFT code", "known_error": "In our tests on over 100 crystals, our DFT code's and VASP's mean charges of an element differed by 0.01 e in the median, and by about 0.3 e at most, in perchlorates, where our DFT code's match a calculation with all the electrons."}, "notes": ["A Bader charge is not an oxidation state: in a salt it's usually smaller, and in an alloy it also counts how the atoms share the space.", "Our own script averages the atoms' charges, and gives any maximum of the density on a bond between two like atoms of a non-metal or metalloid to those atoms.", "Electrons between the atoms, as in an electride, count as an atom's unless the density has a maximum there.", "The remaining notes are on the crystal's structure and ground state.", "r²SCAN can give a metal moments that are too large, or that the real one lacks, and can choose the wrong order."], "structure": {"cell": {"a": 7.45, "c": 3.503}, "sites": [["Mn", "2a", 0, 0, 0], ["Ni", "8h", 0.3315, 0.3315, 0], ["Ni", "8i", 0.3353, 0, 0]], "relaxed_in": "r²SCAN", "starting_structure": "a calculated one from the Alexandria database"}, "values": {"mean_charges_e": {"Mn": 0.69, "Ni": -0.09}, "mean_basin_volumes_Å3": {"Mn": 9.8, "Ni": 10.9}}, "ground_state": {"method": "r²SCAN", "program": "our DFT code", "energy_above_hull_meV_per_atom": 12, "magnetic_order": "ferromagnetic"}, "run_times": {"this_property": ["Our DFT code, r²SCAN single point with Bader charges (9 atoms, 1,029 k-points, spin-polarised): 1.8 min on 4 vCPUs (AMD EPYC)."]}}